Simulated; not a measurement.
{"formula": "BaAg4Sn6", "space_group": "P-6m2", "property": "orbital make-up of the electronic states", "method": {"name": "r²SCAN, with Löwdin's projections of the states", "program": "our DFT code", "known_error": "In our tests on 61 crystals, our DFT code and VASP agreed within 0.05 eV on a centre and 1 point on a share nine times in ten, but another choice of orbitals often changes a share by 10 to 60% of itself, and typically moves a centre by 0.1 eV, or by 0.3 for an early metal's d and 0.7 for a metal's p."}, "notes": ["Our DFT code projects the states on free atoms' orbitals, made orthogonal by Löwdin's method, and our own script averages over energy, so counts and shares are approximate.", "A shell's centre is the mean energy of the middle 80% of its filled states, over all its element's atoms, and its marks are the means around their 10% and 90% points. Its count includes its share of the bonds, so a formally empty shell has one too.", "Energies are from the Fermi level, and states are counted down to −12 eV, or −17 for Ba 5p, Sn 5s and Sn 5p. A shell may have gaps between its marks, so its centre is a mean and needn't be a level. Weight in a distant band can pull a mark far out, and the centre too.", "Densities of states are of both spins, and are converged to about 5%, except beside narrow peaks and in dips. Those at the Fermi level are averaged over about 0.1 eV, so beside a steep edge they take in its tail.", "The rest of the states lies in shells that aren't named, such as most elements' outer s, or in no orbital, as between the atoms. Most metals' empty p shells aren't projected on, so their neighbours' counts and shares take in part of that weight.", "The empty d shell of Ba is projected on for the shares, and not for the counts.", "The d shell of Ba is wide enough to take in part of the neighbours' states, so its weight at the Fermi level can be too high.", "These states are calculated without spin–orbit coupling, which would split Ba 5p and Sn 5p.", "The remaining notes are on the crystal's structure and ground state.", "r²SCAN puts grey tin, the reference for Sn, about 0.1 eV per atom too far below white tin, the metal (against the real difference in Mehl et al., arXiv:2010.07168). So a metal's formation energy can be about 0.1 eV too high for each Sn atom, as our fit to measured intermetallics also finds, with a wide scatter. That changes its energy above the hull only where elemental Sn is a competing phase."], "structure": {"cell": {"a": 8.402, "c": 4.527}, "sites": [["Ba", "1a", 0, 0, 0], ["Ag", "1c", "1/3", "2/3", 0], ["Ag", "3k", 0.7894, 0.2106, 0.5], ["Sn", "3j", 0.5311, 0.4689, 0], ["Sn", "3k", 0.1983, 0.8017, 0.5]], "relaxed_in": "r²SCAN", "starting_structure": "a calculated one from the Alexandria database"}, "values": {"filled_shells": {"Ba 5p": {"electrons_per_atom": 6.0, "centre_eV": -14.5, "lower_mark_eV": -14.6, "upper_mark_eV": -14.4}, "Ag 4d": {"electrons_per_atom": 9.8, "centre_eV": -5.41, "lower_mark_eV": -6.3, "upper_mark_eV": -4.4}, "Sn 5s": {"electrons_per_atom": 1.7, "centre_eV": -7.06, "lower_mark_eV": -9.8, "upper_mark_eV": -1.9}, "Sn 5p": {"electrons_per_atom": 2.7, "centre_eV": -3.21, "lower_mark_eV": -7.5, "upper_mark_eV": -0.6}}, "states_at_the_fermi_level_per_eV_per_atom": 0.38, "mean_states_per_eV_per_atom_in_ranges_from_the_fermi_level": {"−1.5 to 0 eV": 0.38, "−0.3 to 0 eV": 0.33, "0 to 0.3 eV": 0.51, "0 to 1.5 eV": 0.5}, "shares_at_the_fermi_level_percent": {"Sn 5p": 60, "Sn 5s": 13, "Ba 5d": 9, "Ag 4d": 6, "the rest": 12}, "states_at_the_fermi_level_per_eV_per_atom_of_its_element": {"Ba 5d": 0.37, "Ag 4d": 0.06, "Sn 5s": 0.095, "Sn 5p": 0.42}}, "ground_state": {"method": "r²SCAN", "program": "our DFT code", "energy_above_hull_meV_per_atom": 131, "magnetic_order": "none"}, "notes_on_the_results": {"notes": ["Within 1.5 eV of the Fermi level the density of states, per eV and atom and averaged over about 0.1 eV, is highest (0.57) at +1.10 eV. Within 1.5 eV of the Fermi level it is lowest (0.32) at the upper end of that range."]}, "run_times": {"this_property": ["Our DFT code, r²SCAN single point with density of states, 2 runs (11 atoms, 200 k-points, 1,215-point k-mesh for the density of states): 31 to 74 s each on 16 vCPUs.", "Of these, the runs added for the analysis of the shells (methods run: r²SCAN) used 8.3 vCPU-minutes.", "Of these, the runs added for the analysis of the Fermi level (methods run: r²SCAN) used 20 vCPU-minutes.", "A calculation may also rest on runs that weren't added for it."]}}